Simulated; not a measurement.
{"formula": "CsCaNpBr6", "space_group": "P-31c", "property": "magnetic ground state among collinear orders", "method": {"name": "r²SCAN+U (U = 1 eV on Np)", "program": "dft", "known_error": "Our tests don't give its error for the magnetic order of a compound of Np or Pu, and it can choose the wrong order, or give one to a crystal that really has none."}, "notes": ["The moments are spins alone, and a site's is that within a sphere whose radius is about 0.4 of its atom's shortest bond.", "The values with spin–orbit coupling rest on a further run, with no atom moved and the spins started along c. All the others leave it out. A small change in an actinide's spin doesn't show that the coupling matters little.", "The moments on neptunium are the spins alone, without the orbital moment, which opposes the spin and is usually as large or larger. The real moments on neptunium, and their order, may be quite different, or they may vanish.", "This is the lowest state found from six collinear starts.", "With spin–orbit coupling a gap in r²SCAN+U is usually too narrow, so it needn't be nearer the real one than the gap without."], "caution": "Some of these results are doubtful; see the notes after them.", "structure": {"cell": {"a": 7.605, "c": 15.768}, "sites": [["Cs", "2b", 0, 0, 0], ["Ca", "2c", "1/3", "2/3", 0.25], ["Np", "2d", "2/3", "1/3", 0.25], ["Br", "12i", -0.002, 0.3724, 0.6456]], "relaxed_in": "r²SCAN+U (U = 1 eV on Np)", "starting_structure": "a calculated one from the Alexandria database"}, "values": {"magnetic_order": "ferromagnetic", "kind_of_order_is_decided_in_this_method": false, "net_moment_μB_per_formula_unit": 4.0, "magnetisation_T": 0.12, "site_moments_μB": {"Np": 3.78}, "with_spin_orbit": {"sizes_of_spin_moments_μB": {"Np": 3.65}, "net_spin_moment_μB_per_formula_unit": 3.88}, "without_it_on_the_same_k_points": {"sizes_of_spin_moments_μB": {"Np": 3.78}, "net_spin_moment_μB_per_formula_unit": 4.0}}, "ground_state": {"method": "r²SCAN+U", "program": "dft", "energy_above_hull_meV_per_atom": 25}, "notes_on_the_results": {"notes": ["The magnetic order is undecided, since the lowest states are too close to rank with confidence. One of them has opposed spins and no net moment, and the values are for another. The spins lie 7.6 Å or more apart and hardly couple, so they would be paramagnetic at all but the lowest temperatures.", "The electrons with a U may settle in several states, and this is the lowest that a search found in this cell."]}}